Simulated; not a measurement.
{"formula": "La2MnZrS6", "space_group": "P2_1/c", "property": "vacancy", "of": {"defect": "Zr vacancy", "ends_as": "Mn on Zr's site, 4.8 Å from a vacancy of Mn", "charge": 0}, "method": {"name": "r²SCAN supercell, relaxed in a fixed cell", "program": "dft", "known_error": "In 25 pure metals the vacancy's energy was 0.3 eV from the measured one on average and up to 1.1 eV off, and five vacancies other than O's in compounds with a gap were 0.2 to 1.1 eV too low; no alloy or metallic compound was checked, and of magnetic compounds only two oxides, whose O vacancies were 0.3 and 0.9 eV too high."}, "notes": ["It is in an antiferromagnetic supercell of 80 atoms that repeats every 13.1 Å.", "In the compound the chemical potential of Zr is at most its element's, and wherever it is lower, the vacancy costs less by as much.", "Only the neutral defect was calculated, though in a crystal with a gap a charged one may cost less.", "The remaining notes are on the crystal's structure and ground state.", "r²SCAN can choose the wrong magnetic order, or give one to a crystal that really has none."], "caution": "The crystal's structure or ground state is in some doubt; see the notes after the results.", "values": {"formation_energy_with_its_atom_put_in_its_element_eV": 6.51, "the_same_with_no_atom_moved_eV": 8.72, "element_as": "ω-Zr (space group P6/mmm, lower in r²SCAN than its usual form)", "change_of_net_moment_muB": 8.0}, "structure": {"cell": {"a": 6.564, "b": 7.227, "c": 11.515, "beta": 123.81}, "sites": [["La", "4e", 0.2122, 0.0958, 0.7467], ["Mn", "2a", 0, 0, 0], ["Zr", "2d", 0.5, 0, 0.5], ["S", "4e", 0.1252, 0.1863, 0.4435], ["S", "4e", 0.2632, 0.6914, 0.4418], ["S", "4e", 0.3657, 0.0314, 0.2472]], "relaxed_in": "r²SCAN", "starting_structure": "a calculated one from the Alexandria database"}, "ground_state": {"method": "r²SCAN", "program": "dft", "energy_above_hull_meV_per_atom": 15, "magnetic_order": "antiferromagnetic"}, "notes_on_the_results": {"notes": ["A magnetic order or a slight distortion makes its Zr atoms unlike, and this is the cheapest that was calculated.", "Relaxing moves the nearest atoms: 6 S by between 0.31 Å inwards and 0.26 Å outwards. One Mn atom moves into the empty site and leaves its own, so the defect is an antisite, 4.8 Å from a vacancy of Mn. The distances that shorten by 0.4 Å or more, to under 3.6 Å, are 1 Mn–S from 5.91 to 2.39 Å, 1 Mn–S from 4.89 to 2.41 Å, 1 Mn–S from 7.24 to 2.43 Å, 1 Mn–S from 5.92 to 2.55 Å, 1 La–S from 3.94 to 3.30 Å and 1 Mn–S from 4.90 to 3.06 Å.", "The crystal's gap in r²SCAN is 1.45 eV, and the vacancy leaves 1.0 empty states in it, about 0.9 eV above the valence band, and 3.0 empty states about 0.3 eV above the valence band.", "A learned potential (PET-OMat) gave DFT its first guesses, and found no other low minimum by pushing the atoms around this vacancy. 18 further starting structures for DFT had a new bond or two between the vacancy's anions, or one anion moved into the empty site. Those gave no clearly lower form. The potential also relaxed nearby atoms of other elements into the empty site. Only its lowest result was a further starting structure for DFT, with one Mn moved in from 4.8 Å away. That led to the lowest form. No run began with a new bond between the anions around the site that the Mn left, which might lower the form with the moved Mn. A form with the site still empty could persist behind a barrier, which wasn't calculated. Such a starting structure might lower another site too. Such a search can miss a still lower form. Also relaxed: Zr from its first guess, 0.36 eV higher (its largest move is S's 0.39 Å and its shortest new contact is La–S at 3.36 Å); another Zr from its first guess, 0.37 eV higher (its largest move is S's 0.39 Å and its shortest new contact is La–S at 3.34 Å); Zr from a starting structure with bonded anions, 0.97 eV higher (its largest move is S's 1.34 Å and its shortest new contact is S–S at 2.10 Å); another Zr from a starting structure with bonded anions, 0.98 eV higher; Zr from a starting structure with bonded anions, 1.04 eV higher; another Zr from a starting structure with bonded anions, 1.05 eV higher; another Zr from a starting structure with bonded anions, 1.09 eV higher; Zr from a starting structure with bonded anions, 1.13 eV higher; Zr from a starting structure with an anion in the empty site, 1.35 eV higher; another Zr from a starting structure with an anion in the empty site, 1.35 eV higher; Zr from a starting structure with bonded anions, 1.45 eV higher; another Zr from a starting structure with bonded anions, 1.45 eV higher; and 5 more. Part of that comparison is only on the relaxation's coarser k-points.", "The remaining notes are on the crystal's structure and ground state.", "Without a U, the gap in r²SCAN of a compound with moments on an open d shell can be several times too narrow."]}, "run_times": {"this_property": ["The learned potential PET-OMat, relaxations of a supercell with a vacancy (79 atoms, 2 defect positions): 46 s on 16 vCPUs (Intel Xeon).", "r²SCAN relaxation in a fixed cell, 22 runs (79 atoms, 4 k-points, spin-polarised): from 61 s (7 steps) to 5.6 min (14 steps) on 16 vCPUs, summing to 52 min.", "r²SCAN single point, 9 runs (spin-polarised): from 11 s (40 atoms, 8 k-points) to 1.9 min (79 atoms, 4 k-points) on 16 vCPUs, summing to 10 min.", "r²SCAN relaxation in a fixed cell, 3 runs (4 k-points, spin-polarised): from 75 s (80 atoms, 5 steps) to 8.5 min (79 atoms, 8 steps) on 16 vCPUs (Intel Xeon), summing to 12 min.", "r²SCAN single point, 4 runs (79 atoms, spin-polarised): from 3.2 min to 6.0 min (both of those: 4 k-points) on 4 vCPUs (Intel Xeon), summing to 17 min.", "Together these used 21 vCPU-hours.", "Its runs, timed or not, include those on the perfect crystal, but not any shared ones behind its element's energy.", "Besides those, the learned potential PET-OMat, relaxations with an atom of another element moved into the empty site: 17 min on 16 vCPUs (AMD EPYC), for 64 vacancies at once."]}}